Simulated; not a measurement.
{"formula": "C17H11Cl2N3O", "space_group": "P-1", "property": "spin–orbit splittings at the band edges", "method": {"name": "r²SCAN with spin–orbit coupling", "program": "dft", "known_error": "In our tests on 11 semiconductors with no atom heavier than tellurium, r²SCAN's split-off energies were typically 5% under the measured ones (in Carrier and Wei, arXiv:cond-mat/0403409), while its gaps are usually too narrow, and its spin splittings have had only one test against measurement (Sakano et al., arXiv:1205.3005)."}, "notes": ["The bands, and so the gap, were made self-consistent with spin–orbit coupling, with no atom moved.", "The crystal has an inversion, which with time reversal keeps every level twofold, so no band's spins are split.", "Coordinates of k are in the reciprocal axes of the conventional cell.", "The remaining notes are on the crystal's structure and ground state.", "In a crystal of molecules, the gap in r²SCAN+rVV10 was typically 35 to 45% narrower than by G₀W₀ in our tests."], "values": {"r²SCAN_gap_without_the_coupling_eV": 2.42, "r²SCAN_gap_with_the_coupling_eV": 2.42, "valence_top_at": "zone-boundary point k = (0.5, 0, 0)", "conduction_bottom_at": "near k = (0.1, 0.46, 0.25)", "valence_spin_splitting_meV": 0, "valence_spin_splitting_coefficient_α_eV_Å": 0, "conduction_spin_splitting_meV": 0, "conduction_spin_splitting_coefficient_α_eV_Å": 0}, "structure": {"cell": {"a": 5.466, "b": 11.432, "c": 12.229, "alpha": 77.45, "beta": 91.52, "gamma": 88.16}, "sites": [["C", "2i", 0.0375, 0.1788, 0.2836], ["C", "2i", 0.1088, 0.4798, 0.1736], ["C", "2i", 0.1324, 0.6944, 0.5309], ["C", "2i", 0.1227, 0.8732, 0.6236], ["C", "2i", 0.2028, 0.1068, 0.2471], ["C", "2i", 0.1909, 0.6321, 0.8111], ["C", "2i", 0.241, 0.6333, 0.4572], ["C", "2i", 0.2377, 0.7967, 0.5539], ["C", "2i", 0.282, 0.924, 0.9401], ["C", "2i", 0.3052, 0.2265, 0.057], ["C", "2i", 0.3397, 0.831, 0.0318], ["C", "2i", 0.3574, 0.1331, 0.1512], ["C", "2i", 0.4334, 0.2251, 0.5698], ["C", "2i", 0.459, 0.6732, 0.409], ["C", "2i", 0.4352, 0.9423, 0.8501], ["C", "2i", 0.455, 0.8358, 0.5026], ["C", "2i", 0.4545, 0.2444, 0.9658], ["H", "2i", 0.0377, 0.3368, 0.4316], ["H", "2i", 0.1593, 0.5549, 0.4375], ["H", "2i", 0.1226, 0.9828, 0.9391], ["H", "2i", 0.1443, 0.2851, 0.0523], ["H", "2i", 0.2168, 0.5585, 0.1534], ["H", "2i", 0.2194, 0.0158, 0.2976], ["H", "2i", 0.2645, 0.1943, 0.6084], ["H", "2i", 0.3709, 0.6687, 0.8113], ["H", "2i", 0.3923, 0.0153, 0.7786], ["H", "2i", 0.4085, 0.3161, 0.894], ["H", "2i", 0.4602, 0.0861, 0.4797], ["O", "2i", 0.1612, 0.9807, 0.6057], ["N", "2i", 0.0114, 0.303, 0.2356], ["N", "2i", 0.1351, 0.5198, 0.8517], ["N", "2i", 0.207, 0.3751, 0.2265], ["Cl", "2i", 0.1555, 0.81, 0.1477], ["Cl", "2i", 0.3967, 0.4051, 0.6787]], "relaxed_in": "r²SCAN+rVV10", "starting_structure": "a measured one from the Crystallography Open Database"}, "ground_state": {"method": "r²SCAN+rVV10", "program": "dft", "energy_above_hull_meV_per_atom": 354, "magnetic_order": "none"}, "notes_on_the_results": {"notes": ["Without the coupling, neither edge is a threefold level that lies clear of the other bands, so no split-off energy is given.", "The remaining notes are on the crystal's structure and ground state.", "Its volume ends 8% smaller than in the measured structure from which it began. The calculation leaves out thermal and zero-point expansion."]}, "run_times": {"this_property": ["r²SCAN single point, 2 runs (68 atoms): 16 s (16 k-points) and 60 s (60 k-points) on 16 vCPUs (Intel Xeon).", "r²SCAN single point with band energies, 3 runs (68 atoms, 16 k-points): from 25 s (bands at 15 k-points) to 39 s (bands at 87 k-points) on 16 vCPUs (Intel Xeon), summing to 92 s.", "r²SCAN+SOC single point with band energies (68 atoms, 16 k-points, with a search for the band edges over many further k-points): 46 s on 16 vCPUs (Intel Xeon).", "Together these used 57 vCPU-minutes."]}}